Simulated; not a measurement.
{"formula": "Sr2CaAlO4F", "space_group": "Fmmm", "property": "infrared spectrum", "method": {"name": "r²SCAN, from the harmonic vibrations at Γ and the Born charges", "program": "dft", "known_error": "In our tests of r²SCAN on 200 measured infrared and Raman lines of 41 crystals, half of the frequencies were within 1.6% and nine in ten within 7%, soft ones worst, but no intensity was compared with a measurement."}, "notes": ["By symmetry, the optical modes are 7Ag + 5B1g + 6B2g + 6B3g, seen in Raman spectra alone; 8B1u + 8B2u + 8B3u, seen in infrared spectra alone; and 3Au, seen in neither.", "Only a few kinds of bond are examined in naming a mode's motion, so it may also stretch others.", "The lines are at their harmonic, transverse frequencies. Stability away from Γ wasn't calculated. Intensities are areas, averaged over directions and for a mole of the formula as it's written. A relative one has the largest as 100, and is null where symmetry forbids the line. Brackets give the direction of the field that is absorbed. Only the main shares of the kinetic energy are given.", "The remaining notes are on the crystal's structure and ground state.", "The gap in r²SCAN is typically 20 to 30% too narrow, by our tests."], "caution": "Some of these results are doubtful; see the notes after them.", "structure": {"cell": {"a": 9.25, "b": 9.504, "c": 10.973}, "sites": [["Sr", "8f", 0.25, 0.25, 0.25], ["Sr", "8h", 0, 0.1674, 0], ["Ca", "8g", 0.3316, 0, 0], ["Al", "8i", 0, 0, 0.2496], ["O", "16m", 0, 0.1404, 0.3543], ["O", "16n", 0.1475, 0, 0.1455], ["F", "8e", 0.25, 0.25, 0]], "relaxed_in": "r²SCAN", "starting_structure": "a calculated one from the Materials Project"}, "values": {"infrared_active_lines": 24, "strongest_line_cm-1": 237, "its_intensity_km_per_mol": 693, "total_intensity_km_per_mol": 5031, "highest_polar_longitudinal_frequency_cm-1": 839, "lines": [{"frequency_cm-1": 88, "symmetry": "B2g", "relative_intensity": null, "raman_active": true, "kinetic_energy": "Sr 92%"}, {"frequency_cm-1": 94, "symmetry": "B1g", "relative_intensity": null, "raman_active": true, "kinetic_energy": "Sr 92%"}, {"frequency_cm-1": 96, "symmetry": "B3g", "relative_intensity": null, "raman_active": true, "kinetic_energy": "Sr 98%"}, {"frequency_cm-1": 104, "symmetry": "B2u (∥ b)", "relative_intensity": 12, "raman_active": false, "kinetic_energy": "Sr 86%"}, {"frequency_cm-1": 120, "symmetry": "B3u (∥ a)", "relative_intensity": 16, "raman_active": false, "kinetic_energy": "Sr 77%"}, {"frequency_cm-1": 127, "symmetry": "B3g", "relative_intensity": null, "raman_active": true, "kinetic_energy": "Sr 71%, O 16%"}, {"frequency_cm-1": 127, "symmetry": "B1u (∥ c)", "relative_intensity": 30, "raman_active": false, "kinetic_energy": "Sr 67%, F 21%"}, {"frequency_cm-1": 131, "symmetry": "B1g", "relative_intensity": null, "raman_active": true, "kinetic_energy": "Ca 62%, Sr 21%, O 17%"}, {"frequency_cm-1": 141, "symmetry": "Au", "relative_intensity": null, "raman_active": false, "kinetic_energy": "O 79%, F 21%", "motion": "turns AlO₄ groups"}, {"frequency_cm-1": 153, "symmetry": "B2u (∥ b)", "relative_intensity": 17, "raman_active": false, "kinetic_energy": "O 85%", "motion": "turns AlO₄ groups"}, {"frequency_cm-1": 161, "symmetry": "Au", "relative_intensity": null, "raman_active": false, "kinetic_energy": "F 64%, O 36%"}, {"frequency_cm-1": 164, "symmetry": "B2g", "relative_intensity": null, "raman_active": true, "kinetic_energy": "Ca 79%"}, {"frequency_cm-1": 171, "symmetry": "B1u (∥ c)", "relative_intensity": 0, "raman_active": false, "kinetic_energy": "Sr 49%, Ca 36%"}, {"frequency_cm-1": 173, "symmetry": "B1g", "relative_intensity": null, "raman_active": true, "kinetic_energy": "Sr 56%, O 43%"}, {"frequency_cm-1": 173, "symmetry": "B3u (∥ a)", "relative_intensity": 58, "raman_active": false, "kinetic_energy": "O 40%, Sr 22%, F 19%"}, {"frequency_cm-1": 185, "symmetry": "Ag", "relative_intensity": null, "raman_active": true, "kinetic_energy": "Sr 85%"}, {"frequency_cm-1": 188, "symmetry": "B2g", "relative_intensity": null, "raman_active": true, "kinetic_energy": "O 80%", "motion": "shifts AlO₄ groups"}, {"frequency_cm-1": 188, "symmetry": "B2u (∥ b)", "relative_intensity": 89, "raman_active": false, "kinetic_energy": "F 33%, Ca 24%, O 22%"}, {"frequency_cm-1": 206, "symmetry": "B3u (∥ a)", "relative_intensity": 2, "raman_active": false, "kinetic_energy": "Ca 39%, Sr 34%, F 15%"}, {"frequency_cm-1": 208, "symmetry": "B3g", "relative_intensity": null, "raman_active": true, "kinetic_energy": "O 93%", "motion": "turns AlO₄ groups"}, {"frequency_cm-1": 214, "symmetry": "B1u (∥ c)", "relative_intensity": 4, "raman_active": false, "kinetic_energy": "F 52%, O 26%"}, {"frequency_cm-1": 218, "symmetry": "B2u (∥ b)", "relative_intensity": 7, "raman_active": false, "kinetic_energy": "Ca 54%, Sr 37%"}, {"frequency_cm-1": 222, "symmetry": "B3g", "relative_intensity": null, "raman_active": true, "kinetic_energy": "O 63%, Sr 18%, Al 18%", "motion": "shifts AlO₄ groups"}, {"frequency_cm-1": 237, "symmetry": "B1u (∥ c)", "relative_intensity": 100, "raman_active": false, "kinetic_energy": "O 40%, Ca 35%, Sr 18%"}, {"frequency_cm-1": 243, "symmetry": "B3u (∥ a)", "relative_intensity": 41, "raman_active": false, "kinetic_energy": "O 58%, Ca 23%"}, {"frequency_cm-1": 254, "symmetry": "B3u (∥ a)", "relative_intensity": 1, "raman_active": false, "kinetic_energy": "F 51%, O 43%"}, {"frequency_cm-1": 254, "symmetry": "B1g", "relative_intensity": null, "raman_active": true, "kinetic_energy": "O 97%", "motion": "bends AlO₄ groups"}, {"frequency_cm-1": 258, "symmetry": "Ag", "relative_intensity": null, "raman_active": true, "kinetic_energy": "Ca 73%"}, {"frequency_cm-1": 264, "symmetry": "B2u (∥ b)", "relative_intensity": 1, "raman_active": false, "kinetic_energy": "F 55%, O 31%"}, {"frequency_cm-1": 271, "symmetry": "B2g", "relative_intensity": null, "raman_active": true, "kinetic_energy": "O 81%", "motion": "turns AlO₄ groups"}, {"frequency_cm-1": 288, "symmetry": "B1g", "relative_intensity": null, "raman_active": true, "kinetic_energy": "Ca 37%, O 35%, Sr 29%"}, {"frequency_cm-1": 303, "symmetry": "Ag", "relative_intensity": null, "raman_active": true, "kinetic_energy": "O 62%", "motion": "shifts AlO₄ groups"}, {"frequency_cm-1": 323, "symmetry": "B1u (∥ c)", "relative_intensity": 12, "raman_active": false, "kinetic_energy": "O 95%", "motion": "bends AlO₄ groups"}, {"frequency_cm-1": 358, "symmetry": "B2u (∥ b)", "relative_intensity": 3, "raman_active": false, "kinetic_energy": "F 85%"}, {"frequency_cm-1": 362, "symmetry": "Au", "relative_intensity": null, "raman_active": false, "kinetic_energy": "O 85%", "motion": "bends AlO₄ groups"}, {"frequency_cm-1": 364, "symmetry": "B3u (∥ a)", "relative_intensity": 21, "raman_active": false, "kinetic_energy": "F 86%"}, {"frequency_cm-1": 425, "symmetry": "B3u (∥ a)", "relative_intensity": 20, "raman_active": false, "kinetic_energy": "O 54%, Al 40%", "motion": "bends AlO₄ groups"}, {"frequency_cm-1": 433, "symmetry": "Ag", "relative_intensity": null, "raman_active": true, "kinetic_energy": "O 98%", "motion": "bends AlO₄ groups"}, {"frequency_cm-1": 436, "symmetry": "B3g", "relative_intensity": null, "raman_active": true, "kinetic_energy": "O 67%, Al 26%", "motion": "bends AlO₄ groups"}, {"frequency_cm-1": 445, "symmetry": "B2g", "relative_intensity": null, "raman_active": true, "kinetic_energy": "O 76%", "motion": "bends AlO₄ groups"}, {"frequency_cm-1": 446, "symmetry": "B2u (∥ b)", "relative_intensity": 19, "raman_active": false, "kinetic_energy": "O 50%, Al 36%", "motion": "bends AlO₄ groups"}, {"frequency_cm-1": 460, "symmetry": "B1u (∥ c)", "relative_intensity": 4, "raman_active": false, "kinetic_energy": "O 58%, Al 33%", "motion": "bends AlO₄ groups"}, {"frequency_cm-1": 507, "symmetry": "Ag", "relative_intensity": null, "raman_active": true, "kinetic_energy": "O 67%, Al 26%", "motion": "bends AlO₄ groups"}, {"frequency_cm-1": 679, "symmetry": "B2g", "relative_intensity": null, "raman_active": true, "kinetic_energy": "O 54%, Al 45%", "motion": "stretches Al–O antisymmetrically"}, {"frequency_cm-1": 691, "symmetry": "B3u (∥ a)", "relative_intensity": 78, "raman_active": false, "kinetic_energy": "O 66%, Al 33%", "motion": "stretches Al–O antisymmetrically"}, {"frequency_cm-1": 693, "symmetry": "Ag", "relative_intensity": null, "raman_active": true, "kinetic_energy": "O 94%", "motion": "stretches Al–O"}, {"frequency_cm-1": 696, "symmetry": "B1u (∥ c)", "relative_intensity": 12, "raman_active": false, "kinetic_energy": "O 94%", "motion": "stretches Al–O"}, {"frequency_cm-1": 728, "symmetry": "B3g", "relative_intensity": null, "raman_active": true, "kinetic_energy": "O 58%, Al 42%", "motion": "stretches Al–O antisymmetrically"}, {"frequency_cm-1": 741, "symmetry": "B2u (∥ b)", "relative_intensity": 84, "raman_active": false, "kinetic_energy": "O 66%, Al 33%", "motion": "stretches Al–O antisymmetrically"}, {"frequency_cm-1": 765, "symmetry": "B1u (∥ c)", "relative_intensity": 97, "raman_active": false, "kinetic_energy": "O 59%, Al 40%", "motion": "stretches Al–O antisymmetrically"}, {"frequency_cm-1": 767, "symmetry": "Ag", "relative_intensity": null, "raman_active": true, "kinetic_energy": "O 64%, Al 36%", "motion": "stretches Al–O antisymmetrically"}]}, "ground_state": {"method": "r²SCAN", "program": "dft", "energy_above_hull_meV_per_atom": 15, "magnetic_order": "none"}, "notes_on_the_results": {"notes": ["The second strongest line, at 765 cm⁻¹, is 97% as strong as the strongest, so a small error could make them change places.", "The Born charges, as means over directions and each element's atoms, are 2.45 for Sr, 2.41 for Ca, 2.44 for Al, −2.10 for O and −1.36 for F."]}, "run_times": {"this_property": ["r²SCAN DFPT Γ-point phonons, permittivity and Born charges with their ground state (18 atoms, 4×4×4 k-mesh, further k-points of its own for the field's response): 73 s on 16 vCPUs (Intel Xeon)."]}}